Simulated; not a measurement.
{"subject": "A step of wet etching: the Ge–Ge bond of GeH₂(OH)–GeH₃, attacked in water by H₂O₂ with HF, as an oxidant, with 3 further water molecules", "context": "The cluster is a free molecule that stands for one site of germanium, with no lattice to hold it. The etchant is met in mixtures of HF and H₂O₂. Clusters and etchants are crossed systematically, so this needn't be a workable etch, and one step's rate isn't a film's etch rate.", "cluster_smiles": "[OH][GeH2:1][GeH3:2]", "etchant_smiles": "[OH:3][OH:4].F", "numbered_atoms": "1 is the centre, 2 leaves it, and 3 or an atom like it attacks, and parts from 4. Protons on N, O, S and halogens are free to move, so the names are of the starting forms.", "total_charge": 0, "method": {"search": "A learned potential (OrbMol-v2), with a correction for the solvent that we fitted to DFT, searched at random for the complexes, intermediates and saddles, with protons passing directly or by way of the other molecules. It kept only paths on which the named etchant breaks the named bond, though a water may bind the centre too, and which leave the cluster's other bonds whole. So an attack by another of the molecules, on another bond or on a capping group may be faster. Most of that search ran on a quicker network that we taught to copy the potential, which then refined the lowest. All structures are closed shells, so no path by way of radicals, or of the solid's own electrons and holes, was searched.", "structures_and_vibrations": "B3LYP-D4 in PySCF, in a C-PCM continuum of water with SMD's radii (but at least 2 Å for metals), then converged the lowest candidates, followed each saddle downhill to both its ends by relaxations in short steps, and gave the vibrations, by differences of its forces. Its basis is def2-SVP on H to F, and def2-TZVP on heavier atoms without the main groups' f functions, with diffuse functions on N, chalcogens and halogens. Every structure, vibration and energy here is from DFT or beyond. ", "energies": "Final energies are single points by PySCF, in the def2-TZVPD basis with density fitting, in SMD's continuum of water at 25 °C, with SMD18's radii for Br and I and at least 2 Å for each metal. Elements past Kr have def2's scalar-relativistic core potentials, and there is no other relativity, no spin–orbit coupling and no counterpoise correction. The second continuum is C-PCM, with 1.2 times the van der Waals radii (1.32 Å for H, and at least 2.4 Å for metals) and no surface tensions. The values in a vacuum are on the same structures. There most ions with two or more negative charges don't bind their last electrons, which only the basis holds in. CCSD(T) is a composite estimate of its basis limit in a vacuum, with ωB97M-V's solvation energy added: Hartree–Fock in quadruple zeta, MP2's correlation extrapolated from triple and quadruple zeta (both by PySCF), and Psi4's DLPNO-CCSD(T) less its local MP2 in triple zeta, with its normal cut-offs, but for a tight one on pairs and looser ones on triples. The bases are jun-cc-pV(n+d)Z for H, B to F and Al to Cl, cc-pwCVnZ for the d block, and aug-cc-pwCVnZ less its highest diffuse shell for the heavier p block, with core potentials from Cu on. The d block's outer cores and the heavier p block's d shells are correlated, and other cores are frozen. On 14 small reactions of ours, the local approximation was 0.014 eV (0.6% of their mean size) from canonical CCSD(T) on average, and at most 0.04 eV (3%), and bound every complex a little too weakly.", "charges_and_bond_orders": "Charges, Wiberg's bond orders (both in intrinsic atomic orbitals) and frontier levels are ωB97M-V's in SMD. Atoms are numbered by their lines in that point's own structure, and angles are in degrees.", "free_energies": "A free energy adds to each method's energy the zero-point and thermal terms of a rigid rotor and harmonic oscillator, with Grimme's free-rotor entropy for soft modes, at 1 mol/L. Each state is the lowest arrangement that was found for it, with no symmetry number or entropy of conformers, so values are for one bond. Changes of conformer and of hydrogen bonds, the moves of protons away from an intermediate's centre or within the reactants' and products' complexes, and a metal's uptake of water are all taken to be fast.", "barriers_and_rates": "The barrier is the largest rise in free energy along the path, from the separate reactants, their complex, or any intermediate that is reached before that rise's top. B3LYP-D4, with estimated thermal terms, judges which minima off the path are so reached. But where such a minimum seemed deep enough to raise the barrier, and its way in lay within about 30 kJ/mol of that top, ωB97M-V at 25 °C settles it for all methods. Every method's barrier is along the path that is lowest by ωB97M-V, which needn't be its own lowest. Rates are Eyring's, with no tunnelling or recrossing. The continuum is that of pure water at 25 °C at every temperature, which is a rough stand-in for a hot or concentrated bath, and its own entropy is counted in the energy. Bringing molecules together costs a gas's entropy here, so a barrier from the separate reactants probably grows too fast with temperature, by roughly 15 kJ/mol in 100 K, and these rates give no reliable activation energy."}, "known_errors": "These calculations missed their check against measurements, in every method. On 31 measured rates of molecules in water, ωB97M-V's barriers are 13 kJ/mol (17%) off on average, which is over a hundredfold in rate. It orders 49 of 53 clearly different pairs of molecules' rates rightly, but its differences are about as far off as the measured ones are large. Against 19 etch rates of Si, Ge and their compounds, each taken as one site's barrier, it's 27 kJ/mol (30%) off, and orders only 16 of 21 clear pairs rightly, so it doesn't predict selectivities. Its 22 activation energies are 30 kJ/mol (51%) too low on average. No molecule tested an oxidation, fluoride's attack on Si, or any bond of Si or Ge but Si–O, and nothing tested HfO₂, ZrO₂, a low-k film or any III–V compound but AlN. For bonds of Ge, ωB97M-V rightly makes SiGe slower than Si in TMAH, but with a barrier 40 kJ/mol (46%) too high. That of Ge in H₂O₂ is 57 (83%) too high, which wrongly makes it slower than Si there, though it really etches far faster. In our oxidations by peroxides, ωB97M-V is on average 14 kJ/mol (about 12% of the barrier) above CCSD(T) at 100 highest saddles whose O–O is over 1.7 Å, by up to 49, but on average level with it at 292 shorter ones. So a barrier with a long O–O is probably too high, and its choice between two mechanisms with unlike O–O lengths is unreliable. The products' complex is the lowest oxidised form that was found, which may lie further steps beyond the last saddle. In our own tests, three new searches in place of the one, with an earlier and less thorough way of following them up, moved 102 barriers by 4 kJ/mol (6%) on average, 13 of them by over 10, and by at most 26. Converging and vibrating the structures again in a triple-zeta basis on every atom moved 21 smaller cases' barriers by 1.2 kJ/mol (1.4%) on average, and by at most 4. The forces leave out the grid's response. Adding it, on a finer grid, moved 34 structures' free energies by 0.3 kJ/mol on average (0.4% of a typical barrier), and by at most 3.", "separate_reactants": {"about": "The zero of every level is the cluster alone at 1 mol/L, and the etchant together with its waters at 1 mol/L, each in the continuum. That leaves out the coming together of HF and H₂O₂ from a dilute bath, whose free energy is +10 kJ/mol by ωB97M-V at 1 mol/L, from three waters round each.", "cluster": {"centre": "Ge2", "centre's_charge": 0.71, "centre's_neighbours": [{"atoms": "Ge2–Ge3", "group": "GeH₃, which leaves", "length_ang": 2.438, "bond_order": 0.96, "charge": 0.25}, {"atoms": "Ge2–O1", "group": "OH", "length_ang": 1.837, "bond_order": 0.73, "charge": -0.9, "hydrogen_bonds_accepted": 0, "angle_from_the_leaving_atom": 110}, {"atoms": "Ge2–H5", "group": "H", "length_ang": 1.545, "bond_order": 0.93, "charge": -0.11, "angle_from_the_leaving_atom": 113}, {"atoms": "Ge2–H6", "group": "H", "length_ang": 1.539, "bond_order": 0.95, "charge": -0.1, "angle_from_the_leaving_atom": 114}], "highest_filled_eV": -9.608, "lowest_empty_eV": 1.107}, "etchant_with_its_waters": {"molecules": "H₂O₂ + HF + 3 H₂O", "highest_filled_eV": -10.851}}, "mechanism": "oxidation in several steps", "lowest_path_found": [{"point": "the reactants' complex", "molecules": "Ge₂H₆O + H₂O₂ + HF + 3 H₂O", "free_energy_at_25_C_kJ_per_mol": {"ωB97M-V": 16.7, "PBE0-D3(BJ)": 12.1, "r²SCAN-D4": 12.5, "LC-ωPBE-D3(BJ)": 15.2, "ωB97M-V in C-PCM": 18.0}, "energy_without_thermal_terms_by_ωB97M-V_kJ_per_mol": -32.4, "centre": "Ge2", "centre's_charge": 0.69, "centre's_neighbours": [{"atoms": "Ge2–Ge3", "group": "GeH₃, which leaves", "length_ang": 2.434, "bond_order": 0.98, "charge": 0.28}, {"atoms": "Ge2–O1", "group": "OH", "length_ang": 1.863, "bond_order": 0.66, "charge": -0.76, "hydrogen_bonds_accepted": 2, "angle_from_the_leaving_atom": 106}, {"atoms": "Ge2–H11", "group": "H", "length_ang": 1.541, "bond_order": 0.94, "charge": -0.09, "angle_from_the_leaving_atom": 115}, {"atoms": "Ge2–H12", "group": "H", "length_ang": 1.536, "bond_order": 0.96, "charge": -0.08, "angle_from_the_leaving_atom": 116}]}, {"point": "held point 1", "what": "No lower saddle was found for this part, in which Ge2–O4 forms and H18 moves from O4 to F6. In its place this is the structure relaxed with Ge2–O4 held apart, from which DFT falls to the bonded side when it's let go.", "force_left_on_that_bond_eV_per_ang": 0.11, "free_energy_at_25_C_kJ_per_mol": {"ωB97M-V": 62.4, "PBE0-D3(BJ)": 58.9, "r²SCAN-D4": 60.5, "LC-ωPBE-D3(BJ)": 56.8, "ωB97M-V in C-PCM": 78.9}, "energy_without_thermal_terms_by_ωB97M-V_kJ_per_mol": 18.4, "centre": "Ge2", "centre's_charge": 0.67, "centre's_neighbours": [{"atoms": "Ge2–Ge3", "group": "GeH₃, which leaves", "length_ang": 2.435, "bond_order": 0.97, "charge": 0.3}, {"atoms": "Ge2–O1", "group": "OH₂", "length_ang": 1.938, "bond_order": 0.56, "charge": -0.68, "hydrogen_bonds_accepted": 0, "angle_from_the_leaving_atom": 105}, {"atoms": "Ge2–O4", "group": "OH(O)", "length_ang": 3.456, "bond_order": 0, "charge": -0.48, "hydrogen_bonds_accepted": 0, "angle_from_the_leaving_atom": 86}, {"atoms": "Ge2–H11", "group": "H", "length_ang": 1.533, "bond_order": 0.96, "charge": -0.06, "angle_from_the_leaving_atom": 118}, {"atoms": "Ge2–H12", "group": "H", "length_ang": 1.53, "bond_order": 0.96, "charge": -0.07, "angle_from_the_leaving_atom": 119}]}, {"point": "intermediate 1", "what": "an adduct", "molecules": "Ge₂H₈O₃ + HF + 3 H₂O", "free_energy_at_25_C_kJ_per_mol": {"ωB97M-V": 22.2, "PBE0-D3(BJ)": 26.4, "r²SCAN-D4": 23.9, "LC-ωPBE-D3(BJ)": 24.2, "ωB97M-V in C-PCM": 20.2}, "energy_without_thermal_terms_by_ωB97M-V_kJ_per_mol": -22.8, "centre": "Ge2", "centre's_charge": 0.64, "centre's_neighbours": [{"atoms": "Ge2–Ge3", "group": "GeH₃, which leaves", "length_ang": 2.436, "bond_order": 0.97, "charge": 0.27}, {"atoms": "Ge2–O1", "group": "OH₂", "length_ang": 2.369, "bond_order": 0.22, "charge": -0.74, "hydrogen_bonds_accepted": 0, "angle_from_the_leaving_atom": 88}, {"atoms": "Ge2–O5", "group": "O(O)", "length_ang": 1.99, "bond_order": 0.48, "charge": -0.45, "hydrogen_bonds_accepted": 2, "angle_from_the_leaving_atom": 94}, {"atoms": "Ge2–H11", "group": "H", "length_ang": 1.533, "bond_order": 0.95, "charge": -0.08, "angle_from_the_leaving_atom": 120}, {"atoms": "Ge2–H12", "group": "H", "length_ang": 1.53, "bond_order": 0.94, "charge": -0.09, "angle_from_the_leaving_atom": 122}]}, {"point": "saddle 1", "what": "Between the two ends of its descents, Ge2–F6 forms, Ge3–O5 forms, Ge2–Ge3 breaks, O4–O5 breaks and H17 moves from F6 to O4.", "unstable_mode_per_cm": "645i", "that_mode_mostly_changes": ["O4–H17", "F6–H17", "O4–O5"], "free_energy_at_25_C_kJ_per_mol": {"ωB97M-V": 124.2, "PBE0-D3(BJ)": 109.6, "r²SCAN-D4": 74.1, "LC-ωPBE-D3(BJ)": 148.5, "ωB97M-V in C-PCM": 123.1}, "energy_without_thermal_terms_by_ωB97M-V_kJ_per_mol": 86.2, "centre": "Ge2", "centre's_charge": 0.79, "centre's_neighbours": [{"atoms": "Ge2–Ge3", "group": "GeH₃(O), which leaves", "length_ang": 2.571, "bond_order": 0.67, "charge": 0.35}, {"atoms": "Ge2–O1", "group": "OH₂", "length_ang": 2.135, "bond_order": 0.34, "charge": -0.72, "hydrogen_bonds_accepted": 0, "angle_from_the_leaving_atom": 91}, {"atoms": "Ge2–O5", "group": "O(Ge)(O)", "length_ang": 1.888, "bond_order": 0.63, "charge": -0.54, "hydrogen_bonds_accepted": 0, "angle_from_the_leaving_atom": 64}, {"atoms": "Ge2–H11", "group": "H", "length_ang": 1.532, "bond_order": 0.93, "charge": -0.1, "angle_from_the_leaving_atom": 119}, {"atoms": "Ge2–H12", "group": "H", "length_ang": 1.529, "bond_order": 0.93, "charge": -0.09, "angle_from_the_leaving_atom": 122}], "other_changing_bonds": [{"atoms": "Ge3–O5", "length_ang": 2.432, "bond_order": 0.25}, {"atoms": "O4–O5", "length_ang": 1.752, "bond_order": 0.63}, {"atoms": "O4–H17", "length_ang": 1.205, "bond_order": 0.43}, {"atoms": "F6–H17", "length_ang": 1.144, "bond_order": 0.4}], "other_imaginary_modes_counted_as_real_per_cm": ["99i"]}, {"point": "the products' complex", "molecules": "Ge₂H₆O₂ + HF + 4 H₂O", "free_energy_at_25_C_kJ_per_mol": {"ωB97M-V": -362.8, "PBE0-D3(BJ)": -355.3, "r²SCAN-D4": -363.1, "LC-ωPBE-D3(BJ)": -365.8, "ωB97M-V in C-PCM": -357.9}, "energy_without_thermal_terms_by_ωB97M-V_kJ_per_mol": -419.6, "centre": "Ge2", "centre's_charge": 1.17, "centre's_neighbours": [{"atoms": "Ge2–Ge3", "group": "GeH₃(O), which leaves", "length_ang": 3.263, "bond_order": 0, "charge": 0.82}, {"atoms": "Ge2–O1", "group": "OH", "length_ang": 1.808, "bond_order": 0.75, "charge": -0.86, "hydrogen_bonds_accepted": 1}, {"atoms": "Ge2–O5", "group": "O(Ge)", "length_ang": 1.803, "bond_order": 0.74, "charge": -0.92, "hydrogen_bonds_accepted": 1}, {"atoms": "Ge2–H11", "group": "H", "length_ang": 1.529, "bond_order": 0.92, "charge": -0.1}, {"atoms": "Ge2–H12", "group": "H", "length_ang": 1.529, "bond_order": 0.92, "charge": -0.1}]}], "barrier": {"at_25_C_kJ_per_mol": {"ωB97M-V": 124.2, "PBE0-D3(BJ)": 109.6, "r²SCAN-D4": 74.1, "LC-ωPBE-D3(BJ)": 148.5, "ωB97M-V in C-PCM": 123.1}, "range_over_the_methods_kJ_per_mol": 74.4, "that_range_as_percent_of_ωB97M-V's_barrier": 60, "by_ωB97M-V_it_runs": "from the separate reactants to saddle 1", "its_parts_by_ωB97M-V_kJ_per_mol": {"energy_in_a_vacuum": 75.7, "the_continuum": 10.5, "zero_point_energy": -7.5, "thermal_enthalpy": 4.7, "minus_T_times_entropy": 40.8}, "the_same_rise_by_the_structures'_B3LYP-D4_kJ_per_mol": 98.0}, "rates": [{"celsius": 25, "barrier_by_ωB97M-V_kJ_per_mol": 124.2, "log10_of_the_rate_per_second_with_1_mol_per_L_of_etchant_with_its_parts_together": {"ωB97M-V": -9.0, "PBE0-D3(BJ)": -6.4, "r²SCAN-D4": -0.2, "LC-ωPBE-D3(BJ)": -13.2, "ωB97M-V in C-PCM": -8.8}}, {"celsius": 80, "barrier_by_ωB97M-V_kJ_per_mol": 132.7, "log10_of_the_rate_per_second_with_1_mol_per_L_of_etchant_with_its_parts_together": {"ωB97M-V": -6.8, "PBE0-D3(BJ)": -4.6, "r²SCAN-D4": 0.7, "LC-ωPBE-D3(BJ)": -10.4, "ωB97M-V in C-PCM": -6.6}}], "other_minima": [{"point": "intermediate 2", "what": "an adduct", "molecules": "Ge₂H₇OF + H₂O₂ + 3 H₂O", "free_energy_at_25_C_kJ_per_mol": {"ωB97M-V": 8.2, "PBE0-D3(BJ)": 13.6, "r²SCAN-D4": 14.1, "LC-ωPBE-D3(BJ)": 11.2, "ωB97M-V in C-PCM": 13.1}, "energy_without_thermal_terms_by_ωB97M-V_kJ_per_mol": -45.8, "centre": "Ge2", "centre's_charge": 0.71, "centre's_neighbours": [{"atoms": "Ge2–Ge3", "group": "GeH₃, which leaves", "length_ang": 2.432, "bond_order": 0.97, "charge": 0.27}, {"atoms": "Ge2–O1", "group": "OH₂", "length_ang": 2.366, "bond_order": 0.23, "charge": -0.74, "hydrogen_bonds_accepted": 0, "angle_from_the_leaving_atom": 87}, {"atoms": "Ge2–F6", "group": "F", "length_ang": 1.923, "bond_order": 0.43, "charge": -0.62, "hydrogen_bonds_accepted": 1, "angle_from_the_leaving_atom": 98}, {"atoms": "Ge2–H11", "group": "H", "length_ang": 1.532, "bond_order": 0.94, "charge": -0.09, "angle_from_the_leaving_atom": 120}, {"atoms": "Ge2–H12", "group": "H", "length_ang": 1.531, "bond_order": 0.94, "charge": -0.09, "angle_from_the_leaving_atom": 121}]}], "net_reaction": {"about": "That bond's reaction with the neutral reagent, between separate molecules in the continuum with no explicit water, each at 1 mol/L but for water, which is pure. The path's own products may differ from these, as by taking up water. Against eight measured equilibria, ωB97M-V's net reactions are 28 kJ/mol (109%) too favourable for the four in which HF replaces a borate's OH, and 6 (47%) off on average for the rest.", "smiles": "OO + [OH][GeH2][GeH3] >> O + [OH][GeH2][O][GeH3]", "free_energy_at_25_C_kJ_per_mol": {"ωB97M-V": -370.8, "PBE0-D3(BJ)": -354.2, "r²SCAN-D4": -364.3, "LC-ωPBE-D3(BJ)": -369.0, "CCSD(T)": -378.1, "ωB97M-V in C-PCM": -367.5}, "energy_without_thermal_terms_by_ωB97M-V_kJ_per_mol": -385.3}, "other_saddles_or_held_points": {"about": "These are the structures' own B3LYP-D4 energies, with no thermal terms, above the reactants' complex. None is on the paths above.", "list": [{"between": ["the reactants' complex", "an adduct"], "is_a_saddle": false, "energy_kJ_per_mol": 41.4, "changing_bonds_ang": ["Ge–O 3.46"]}, {"between": ["the reactants' complex", "intermediate 2"], "is_a_saddle": false, "energy_kJ_per_mol": 59.8, "changing_bonds_ang": ["Ge–F 3.37"]}, {"between": ["the products' complex", "intermediate 2"], "is_a_saddle": true, "energy_kJ_per_mol": 118.1, "changing_bonds_ang": ["Ge–Ge 2.62", "Ge–O 2.38", "Ge–O 2.33", "O–O 1.79"]}, {"between": ["the reactants' complex", "the products' complex"], "is_a_saddle": true, "energy_kJ_per_mol": 118.1, "changing_bonds_ang": ["Ge–Ge 2.60", "Ge–O 2.20", "Ge–O 2.48", "O–O 1.75", "O–H 1.03", "O–H 1.26", "F–H 1.10", "O–H 1.57"]}]}, "starts_in_the_search": 7562, "series": ["Ge–GeH₃, with H or OH on the centre, in which what changes is the number of OH groups on the centre", "MH₂(OH)–M′H₃, in which what changes is the elements M and M′", "GeH₂(OH)–GeH₃ with each etchant"], "structures_ang": {"the separate cluster": ["O 1.021 1.671 0.957", "Ge -0.526 0.808 0.470", "Ge 0.019 -1.160 -0.861", "H 1.632 1.067 1.407", "H -1.287 0.465 1.771", "H -1.271 1.908 -0.305", "H 0.928 -2.103 -0.048", "H -1.270 -1.915 -1.242", "H 0.755 -0.741 -2.148"], "the reactants' complex": ["O 0.788 -0.537 0.444", "Ge 0.829 -2.074 1.496", "Ge -1.475 -2.483 2.165", "O 1.106 1.678 -2.584", "O 0.514 0.654 -3.409", "F 2.598 0.183 -0.924", "O -0.836 2.766 -0.915", "O -0.321 1.614 1.492", "O -1.066 -0.566 -1.626", "H 1.825 -0.155 -0.298", "H 1.805 -1.761 2.646", "H 1.433 -3.096 0.520", "H -2.348 -2.638 0.908", "H -1.545 -3.772 3.005", "H -1.982 -1.296 3.002", "H 1.747 1.174 -2.022", "H -0.131 0.212 -2.782", "H -1.788 0.012 -1.334", "H -0.746 3.730 -0.967", "H -0.150 2.410 -1.527", "H 0.297 2.167 1.994", "H 0.405 0.268 0.913", "H -0.452 -0.608 -0.855", "H -0.506 2.118 0.657"], "held point 1": ["O 0.845 0.204 2.623", "Ge -0.376 -0.695 1.416", "Ge -1.822 1.072 0.570", "O -2.005 -2.775 -0.813", "O -3.250 -2.261 -1.329", "F -0.340 -1.972 -2.453", "O 2.227 1.878 1.443", "O 2.686 0.798 -0.927", "O 0.403 0.446 -2.297", "H 1.463 0.950 2.148", "H -0.990 -1.719 2.378", "H 0.664 -1.305 0.474", "H -0.942 2.257 0.145", "H -2.777 1.495 1.700", "H -2.628 0.554 -0.632", "H 0.422 0.611 3.400", "H -3.316 -1.384 -0.908", "H -1.314 -2.444 -1.503", "H 2.423 1.477 0.541", "H 3.089 2.011 1.869", "H 3.087 -0.079 -0.824", "H 1.844 0.640 -1.439", "H 0.499 0.759 -3.209", "H 0.108 -0.518 -2.374"], "intermediate 1": ["O 2.260 -0.349 1.700", "Ge 1.249 -0.303 -0.442", "Ge -0.387 -1.892 0.411", "O 1.039 0.857 -3.020", "O 0.341 -0.110 -2.201", "F 0.043 -2.068 -3.639", "O 0.413 1.047 3.063", "O -1.566 1.844 1.335", "O -2.046 0.991 -1.254", "H 2.356 -1.241 2.069", "H 2.603 -0.803 -0.958", "H 1.186 1.190 -0.110", "H -1.335 -2.340 -0.716", "H 0.363 -3.118 0.966", "H -1.204 -1.244 1.540", "H -0.290 1.299 2.412", "H 0.169 -1.275 -3.045", "H 0.507 1.663 -2.889", "H -0.049 0.536 3.744", "H 1.602 0.119 2.286", "H -1.695 1.516 0.411", "H -1.581 2.810 1.261", "H -2.719 0.293 -1.248", "H -1.259 0.578 -1.675"], "saddle 1": ["O -0.041 -0.781 -1.629", "Ge 0.556 -0.050 0.287", "Ge 1.589 -2.332 0.870", "O 1.444 1.182 3.082", "O 1.405 -0.169 1.969", "F 0.411 2.861 1.806", "O -1.335 1.384 -2.471", "O -1.625 -2.922 -1.248", "O -1.028 3.228 -0.454", "H -0.664 -1.555 -1.550", "H -0.902 0.231 0.662", "H 1.353 1.035 -0.438", "H 0.845 -3.038 2.012", "H 1.308 -3.089 -0.451", "H 3.105 -2.317 1.110", "H -0.941 1.797 -3.255", "H 0.899 2.043 2.439", "H 0.792 0.848 3.723", "H -1.204 2.039 -1.739", "H -0.555 -0.020 -2.033", "H -1.982 -3.336 -2.049", "H -1.025 -3.587 -0.873", "H -0.510 3.032 0.362", "H -1.895 3.519 -0.134"], "the products' complex": ["O -2.211 0.140 -0.039", "Ge -1.672 -0.765 1.430", "Ge 1.096 0.798 2.169", "O 0.686 -1.047 -2.317", "O 0.122 -0.609 1.533", "F -1.669 -1.174 -2.317", "O 1.314 1.502 -1.828", "O -0.884 2.472 -0.544", "O 1.484 -2.277 -0.085", "H -1.390 1.649 -0.321", "H -2.314 -0.033 2.609", "H -1.944 -2.258 1.243", "H 1.735 0.316 3.481", "H 0.124 1.969 2.389", "H 2.144 1.092 1.088", "H -0.572 -1.118 -2.327", "H 0.986 -1.715 0.566", "H -2.056 -0.371 -0.871", "H 2.040 1.517 -1.185", "H 0.940 -0.093 -2.147", "H 0.538 1.885 -1.341", "H -0.628 2.843 0.314", "H 1.009 -1.555 -1.517", "H 1.122 -3.170 0.017"], "intermediate 2": ["O 1.934 -0.803 2.068", "Ge 1.502 -1.167 -0.230", "Ge 1.493 1.253 -0.474", "O -0.572 0.380 -3.928", "O -1.058 -0.587 -2.982", "F 1.133 -1.636 -2.058", "O -0.299 0.257 3.105", "O -2.277 -0.631 1.457", "O -2.247 0.792 -0.878", "H 1.132 -0.390 2.496", "H 2.838 -1.917 -0.171", "H 0.286 -1.899 0.343", "H 1.256 1.649 -1.944", "H 0.386 1.866 0.402", "H 2.855 1.809 -0.017", "H -1.046 -0.058 2.531", "H -0.223 -1.029 -2.660", "H -0.327 1.138 -3.364", "H -0.499 -0.083 3.990", "H 2.664 -0.184 2.227", "H -2.272 -0.125 0.604", "H -3.166 -0.500 1.821", "H -1.812 0.302 -1.613", "H -1.680 1.564 -0.725"]}, "run_times": ["search by a learned potential (OrbMol-v2) plus a model of solvation (24 atoms): 578 s on 32 vCPUs (AMD EPYC).", "convergence of saddles, with the descents to their ends, by B3LYP-D4 in C-PCM water, in PySCF, 11 runs (24 atoms): 47 to 1,055 s each on 8 vCPUs (AMD EPYC, Intel Xeon).", "relaxation of the lowest candidates by B3LYP-D4 in C-PCM water, in PySCF, 4 runs (24 atoms): 313 to 401 s each on 8 vCPUs (AMD EPYC, Intel Xeon).", "vibrations by B3LYP-D4 in C-PCM water, in PySCF, 6 runs (24 atoms): 700 to 817 s each on 16 vCPUs (AMD EPYC, Intel Xeon).", "def2-TZVPD single points in PySCF, in four functionals in SMD water, and in ωB97M-V also in C-PCM and a vacuum, 13 runs (3 to 24 atoms): 18 to 1,003 s each on 4 vCPUs (AMD EPYC, Intel Xeon).", "search by a learned potential (OrbMol-v2) plus a model of solvation, 4 runs (3 to 10 atoms): 10 to 176 s each on 4 vCPUs (AMD EPYC).", "relaxation of the lowest candidates by B3LYP-D4 in C-PCM water, in PySCF, 5 runs (3 to 15 atoms): 17 to 186 s each on 4 vCPUs (AMD EPYC).", "vibrations by B3LYP-D4 in C-PCM water, in PySCF, 5 runs (3 to 15 atoms): 7 to 336 s each on 4 vCPUs (AMD EPYC).", "search by a learned potential (OrbMol-v2) plus a model of solvation (15 atoms): 381 s on 16 vCPUs (AMD EPYC)."]}